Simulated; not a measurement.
{"material": "CaSn₃ on SiGe(001)", "family": "metallic compounds on silicon and germanium", "design": {"semiconductor": "SiGe", "face": "(001)", "contact": "CaSn3"}, "name": "CaSn₃ on SiGe(001)", "semiconductor": "SiGe", "semiconductor_face": "(001)", "contact": "CaSn3", "contact_structure": "relaxed from COD 5910066", "contact_space_group": "Pm-3m", "spin": "none, so any magnetic order is left out", "terminating_element": null, "segregated_element": null, "method": "Periodic cells of alternating semiconductor and contact, each with two interfaces and its own orientation of the contact, which takes the strain. The learned potential PET-MAD chose each cell's endings and arrangement. Our DFT code then relaxed all but the semiconductor's middle in r²SCAN (PAW, 480 eV). A barrier joins r²SCAN's Fermi level to the bulk's HSE06 band edges through the electrostatic potential in that middle, with spin–orbit coupling in the valence edge. It and the interface energy are means of the cell's two interfaces. The interface energy is against the bulk semiconductor and the strained contact, whose strain energy is the learned potential's, at the chemical potentials given, which are in the middle of any range that is left free, and against the pure element for any added atoms. That with no reservoir has each cell at the potentials that favour it least, of those that the two crystals allow. A relaxation has settled once its forces are under 0.12 eV/Å and the next step promises under 0.03 eV, or once they are under 0.35 eV/Å and two steps have gained under 0.03 eV.", "check_against_measurements": {"summary": "This method failed its comparison with measurements on such contacts. Against published barriers of 12 compound contacts on Si and Ge, half of them sputtered nitrides and most with one reading, it was 0.30 eV off (root mean square). The difference between two contacts was 0.36 eV off, which is worse than the 0.26 eV of predicting none, and had the right sign in only 7 of 18 pairs that differ by 0.2 eV or more. Three of the nitrides, including the worst miss, had an amorphous layer at the interface, which the calculation lacks, but it fails without them too. SiGe and interface energies are unchecked. So these values are this method's, and aren't known to be a real contact's.", "properties": {}}, "notes": ["with one cell, the barrier is that of the arrangement found, and another search could give a different one", "every interface is clean and at 0 K; the search lets the outer 3 to 4 Å of each crystal mix, which for a reactive metal can take up most or all of the contact, as that may be only 11 Å thick", "the search is short and can miss the lowest arrangement, and the barriers have no image lowering or band bending", "the k-mesh is shifted to leave out the zone's centre, so states at a band's very edge aren't sampled; a negative barrier means that the Fermi level lies in the band, and its size is rough", "VASP supplied the band edges' small steps from the k-mesh to the true extrema, and the spin–orbit shift", "SiGe is an ordered crystal, which stands for the alloy with equal parts"], "electron_barrier_eV": 0.58, "hole_barrier_eV": 0.46, "hse06_band_gap_eV": 1.03, "interface_energy_J_per_m2": 0.29, "interface_energy_with_no_reservoir_J_per_m2": 0.75, "values_are": "means over the cells", "cells_without_a_result": 0, "barrier_standard_error_eV": 0.14, "barrier_standard_error_is": "from the 0.14 eV by which such a contact's cells usually scatter", "chemical_potentials_against_the_elements_eV": {"Si": 0.01, "Ge": 0.01, "Ca": -0.92, "Sn": -0.3}, "cells": [{"contact_face": "(110)", "contact_strains_percent": [1.3, -4.5], "area_angstrom2": 92.2, "formula": "Ca18Ge60Si54Sn37", "electron_barrier_eV": 0.58, "hole_barrier_eV": 0.46, "interface_energy_J_per_m2": 0.29, "k_mesh": [4, 2, 1], "largest_force_eV_per_angstrom": 0.082, "relaxation_settled": true, "thickest_mixed_layer_angstrom": 0.0, "contact_atoms": 55, "contact_atoms_over_3.6_angstrom_from_the_semiconductors": 40, "structure_from_the_learned_potential": {"lattice_angstrom": [[7.841, 0.0, 0.0], [0.0, 11.762, 0.0], [1.365, 2.534, 43.11]], "species": ["Sn", "Sn", "Sn", "Sn", "Sn", "Sn", "Ca", "Ca", "Sn", "Ca", "Sn", "Ca", "Ca", "Ge", "Ge", "Ge", "Ge", "Ge", "Ge", "Si", "Si", "Si", "Si", "Si", "Si", "Ge", "Ge", "Ge", "Ge", "Ge", "Ge", "Si", "Si", "Si", "Si", "Si", "Si", "Ge", "Ge", "Ge", "Ge", "Ge", "Ge", "Si", "Si", "Si", "Si", "Si", "Si", "Ge", "Ge", "Ge", "Ge", "Ge", "Ge", "Si", "Si", "Si", "Si", "Si", "Si", "Ge", "Ge", "Ge", "Ge", "Ge", "Ge", "Si", "Si", "Si", "Si", "Si", "Si", "Ge", "Ge", "Ge", "Ge", "Ge", "Ge", "Si", "Si", "Si", "Si", "Si", "Si", "Ge", "Ge", "Ge", "Ge", "Ge", "Ge", "Si", "Si", "Si", "Si", "Si", "Si", "Ge", "Ge", "Ge", "Ge", "Ge", "Ge", "Si", "Si", "Si", "Si", "Si", "Si", "Ge", "Ge", "Ge", "Ge", "Ge", "Ge", "Si", "Si", "Si", "Si", "Si", "Si", "Ge", "Ge", "Ge", "Ge", "Ge", "Ge", "Ca", "Ca", "Sn", "Ca", "Ca", "Sn", "Sn", "Sn", "Sn", "Sn", "Sn", "Sn", "Sn", "Sn", "Sn", "Ca", "Ca", "Ca", "Sn", "Sn", "Sn", "Sn", "Sn", "Sn", "Sn", "Sn", "Sn", "Ca", "Ca", "Ca", "Sn", "Sn", "Sn", "Sn", "Sn", "Sn", "Sn", "Sn", "Sn", "Ca", "Ca", "Ca"], "cartesian_positions_angstrom": [[2.006, 2.462, -17.46], [6.66, 0.332, -17.518], [1.74, 8.082, -17.431], [4.307, 10.015, -17.125], [7.151, 6.28, -17.056], [5.523, 4.104, -15.787], [2.393, 5.247, -15.72], [7.074, 9.511, -15.654], [4.804, 7.301, -15.495], [4.186, 1.146, -15.292], [2.148, 10.285, -15.022], [0.053, 1.652, -14.906], [7.377, 5.921, -13.762], [1.975, 7.844, -13.509], [1.952, 3.408, -13.259], [5.94, 11.367, -13.244], [5.842, 3.222, -13.212], [5.791, 8.585, -13.105], [2.065, 0.542, -13.041], [3.91, 3.816, -11.889], [3.81, 7.958, -11.897], [0.06, 8.017, -11.878], [7.841, 3.729, -11.819], [0.022, 0.025, -11.793], [4.036, 0.042, -11.758], [3.934, 5.894, -10.588], [7.833, 5.892, -10.543], [3.844, 9.83, -10.389], [0.055, 9.858, -10.36], [3.982, 1.978, -10.338], [7.813, 1.904, -10.294], [1.975, 5.878, -9.143], [5.87, 5.889, -9.119], [5.86, 9.812, -9.057], [1.986, 1.944, -8.996], [1.962, 9.814, -8.942], [5.881, 1.972, -8.92], [5.881, 7.835, -7.679], [1.968, 3.946, -7.671], [1.962, 7.8, -7.652], [5.888, 3.975, -7.627], [5.87, 11.738, -7.606], [1.958, 0.01, -7.579], [3.921, -0.003, -6.217], [3.916, 3.937, -6.252], [3.926, 7.831, -6.26], [-0.012, -0.001, -6.222], [0.015, 3.938, -6.252], [-0.006, 7.83, -6.262], [3.921, 1.96, -4.852], [3.921, 5.881, -4.852], [3.921, 9.802, -4.852], [0.0, 1.96, -4.852], [0.0, 5.881, -4.852], [0.0, 9.802, -4.852], [5.881, 9.802, -3.465], [5.881, 1.96, -3.465], [5.881, 5.881, -3.465], [1.96, 9.802, -3.465], [1.96, 1.96, -3.465], [1.96, 5.881, -3.465], [5.881, 0.0, -2.079], [5.881, 3.921, -2.079], [5.881, 7.841, -2.079], [1.96, 0.0, -2.079], [1.96, 3.921, -2.079], [1.96, 7.841, -2.079], [0.0, 7.841, -0.693], [0.0, 0.0, -0.693], [0.0, 3.921, -0.693], [3.921, 7.841, -0.693], [3.921, 0.0, -0.693], [3.921, 3.921, -0.693], [0.0, 9.802, 0.693], [0.0, 1.96, 0.693], [0.0, 5.881, 0.693], [3.921, 9.802, 0.693], [3.921, 1.96, 0.693], [3.921, 5.881, 0.693], [1.96, 5.881, 2.079], [1.96, 9.802, 2.079], [1.96, 1.96, 2.079], [5.881, 5.881, 2.079], [5.881, 9.802, 2.079], [5.881, 1.96, 2.079], [1.96, 7.841, 3.465], [1.96, 0.0, 3.465], [1.96, 3.921, 3.465], [5.881, 7.841, 3.465], [5.881, 0.0, 3.465], [5.881, 3.921, 3.465], [3.921, 3.921, 4.852], [3.921, 7.841, 4.852], [3.921, 0.0, 4.852], [7.841, 3.921, 4.852], [7.841, 7.841, 4.852], [7.841, 0.0, 4.852], [3.919, 5.878, 6.239], [3.902, 9.797, 6.244], [3.933, 1.963, 6.24], [7.837, 5.876, 6.247], [7.867, 9.797, 6.242], [7.826, 1.968, 6.249], [5.886, 9.766, 7.585], [1.964, 1.996, 7.611], [5.87, 5.93, 7.637], [1.963, 5.827, 7.635], [5.871, 1.922, 7.668], [1.963, 9.816, 7.686], [5.85, 3.956, 8.971], [1.978, 7.769, 8.994], [5.882, 11.653, 9.007], [1.952, 0.096, 9.02], [5.882, 7.886, 9.064], [1.969, 3.892, 9.1], [3.921, 11.729, 10.406], [7.756, 3.9, 10.425], [0.052, 7.796, 10.435], [7.831, 11.732, 10.427], [3.89, 7.823, 10.458], [3.983, 3.973, 10.512], [4.634, 1.891, 11.714], [3.207, 9.806, 11.724], [0.571, 9.777, 11.792], [7.28, 1.916, 11.804], [7.6, 5.836, 11.905], [4.214, 5.96, 11.962], [1.813, 3.529, 12.856], [6.218, 8.126, 13.177], [1.967, 6.583, 13.511], [5.82, 4.032, 13.824], [0.565, 0.034, 14.027], [3.542, 1.294, 14.15], [3.852, 10.113, 14.34], [1.303, 8.884, 15.279], [3.112, 4.846, 15.71], [5.87, 0.972, 15.842], [0.368, 2.891, 15.818], [5.445, 6.652, 15.887], [3.128, 7.798, 17.416], [5.78, 3.869, 17.342], [0.723, 11.565, 17.422], [0.465, 6.004, 17.207], [3.162, 1.97, 17.388], [5.91, 9.675, 17.066], [0.495, 2.881, 18.93], [2.96, 4.873, 19.057], [3.215, 10.667, 18.948], [5.729, 0.759, 19.029], [5.769, 6.834, 19.091], [0.465, 8.771, 19.169], [0.501, 5.813, 20.761], [3.165, 1.812, 20.826], [5.782, 9.693, 20.705], [5.705, 3.857, 20.668], [0.507, 11.743, 20.782], [3.168, 7.775, 20.787], [5.648, 0.969, 22.487], [0.527, 2.876, 22.468], [0.536, 8.704, 22.405], [3.135, 10.769, 22.481], [3.032, 4.798, 22.449], [5.776, 6.741, 22.542], [5.691, 3.912, 24.072], [0.599, 11.676, 24.113], [3.295, 7.643, 24.122], [3.087, 1.966, 24.386], [5.855, 9.744, 24.139], [0.5, 5.932, 24.336]]}, "structure_relaxed_in_r2scan": {"lattice_angstrom": [[7.841, 0.0, 0.0], [0.0, 11.762, 0.0], [1.408, 2.482, 43.168]], "species": ["Sn", "Sn", "Sn", "Sn", "Sn", "Sn", "Ca", "Ca", "Sn", "Ca", "Sn", "Ca", "Ca", "Ge", "Ge", "Ge", "Ge", "Ge", "Ge", "Si", "Si", "Si", "Si", "Si", "Si", "Ge", "Ge", "Ge", "Ge", "Ge", "Ge", "Si", "Si", "Si", "Si", "Si", "Si", "Ge", "Ge", "Ge", "Ge", "Ge", "Ge", "Si", "Si", "Si", "Si", "Si", "Si", "Ge", "Ge", "Ge", "Ge", "Ge", "Ge", "Si", "Si", "Si", "Si", "Si", "Si", "Ge", "Ge", "Ge", "Ge", "Ge", "Ge", "Si", "Si", "Si", "Si", "Si", "Si", "Ge", "Ge", "Ge", "Ge", "Ge", "Ge", "Si", "Si", "Si", "Si", "Si", "Si", "Ge", "Ge", "Ge", "Ge", "Ge", "Ge", "Si", "Si", "Si", "Si", "Si", "Si", "Ge", "Ge", "Ge", "Ge", "Ge", "Ge", "Si", "Si", "Si", "Si", "Si", "Si", "Ge", "Ge", "Ge", "Ge", "Ge", "Ge", "Si", "Si", "Si", "Si", "Si", "Si", "Ge", "Ge", "Ge", "Ge", "Ge", "Ge", "Ca", "Ca", "Sn", "Ca", "Ca", "Sn", "Sn", "Sn", "Sn", "Sn", "Sn", "Sn", "Sn", "Sn", "Sn", "Ca", "Ca", "Ca", "Sn", "Sn", "Sn", "Sn", "Sn", "Sn", "Sn", "Sn", "Sn", "Ca", "Ca", "Ca", "Sn", "Sn", "Sn", "Sn", "Sn", "Sn", "Sn", "Sn", "Sn", "Ca", "Ca", "Ca"], "cartesian_positions_angstrom": [[1.977, 2.474, -17.444], [6.573, 0.389, -17.522], [1.712, 8.111, -17.485], [4.202, 10.067, -17.12], [7.131, 6.28, -17.114], [5.575, 4.1, -15.79], [2.443, 5.231, -15.712], [7.016, 9.516, -15.731], [4.83, 7.278, -15.47], [4.157, 1.183, -15.245], [2.044, 10.327, -14.998], [0.062, 1.596, -14.895], [7.386, 5.895, -13.753], [1.963, 7.869, -13.512], [1.976, 3.387, -13.257], [5.947, 11.314, -13.26], [5.87, 3.213, -13.215], [5.817, 8.58, -13.089], [2.075, 0.549, -12.985], [3.937, 3.807, -11.886], [3.806, 7.951, -11.905], [0.082, 8.006, -11.864], [7.858, 3.713, -11.812], [0.012, 0.017, -11.779], [4.058, 0.026, -11.744], [3.932, 5.889, -10.592], [7.842, 5.882, -10.542], [3.847, 9.812, -10.388], [0.047, 9.849, -10.352], [3.998, 1.967, -10.338], [7.812, 1.894, -10.288], [1.983, 5.872, -9.137], [5.87, 5.881, -9.125], [5.857, 9.813, -9.046], [1.994, 1.931, -8.997], [1.964, 9.812, -8.94], [5.886, 1.968, -8.905], [5.883, 7.828, -7.682], [1.971, 3.936, -7.672], [1.963, 7.797, -7.654], [5.893, 3.974, -7.627], [5.872, 11.737, -7.596], [1.958, 0.006, -7.576], [3.921, -0.005, -6.214], [3.921, 3.936, -6.252], [3.928, 7.83, -6.261], [-0.01, -0.003, -6.219], [0.018, 3.937, -6.251], [-0.004, 7.829, -6.261], [3.921, 1.96, -4.852], [3.921, 5.881, -4.852], [3.921, 9.802, -4.852], [0.0, 1.96, -4.852], [0.0, 5.881, -4.852], [0.0, 9.802, -4.852], [5.881, 9.802, -3.465], [5.881, 1.96, -3.465], [5.881, 5.881, -3.465], [1.96, 9.802, -3.465], [1.96, 1.96, -3.465], [1.96, 5.881, -3.465], [5.881, 0.0, -2.079], [5.881, 3.921, -2.079], [5.881, 7.841, -2.079], [1.96, 0.0, -2.079], [1.96, 3.921, -2.079], [1.96, 7.841, -2.079], [0.0, 7.841, -0.693], [0.0, 0.0, -0.693], [0.0, 3.921, -0.693], [3.921, 7.841, -0.693], [3.921, 0.0, -0.693], [3.921, 3.921, -0.693], [0.0, 9.802, 0.693], [0.0, 1.96, 0.693], [0.0, 5.881, 0.693], [3.921, 9.802, 0.693], [3.921, 1.96, 0.693], [3.921, 5.881, 0.693], [1.96, 5.881, 2.079], [1.96, 9.802, 2.079], [1.96, 1.96, 2.079], [5.881, 5.881, 2.079], [5.881, 9.802, 2.079], [5.881, 1.96, 2.079], [1.96, 7.841, 3.465], [1.96, 0.0, 3.465], [1.96, 3.921, 3.465], [5.881, 7.841, 3.465], [5.881, 0.0, 3.465], [5.881, 3.921, 3.465], [3.921, 3.921, 4.852], [3.921, 7.841, 4.852], [3.921, 0.0, 4.852], [7.841, 3.921, 4.852], [7.841, 7.841, 4.852], [7.841, 0.0, 4.852], [3.921, 5.88, 6.239], [3.901, 9.797, 6.245], [3.935, 1.962, 6.237], [7.84, 5.877, 6.248], [7.869, 9.798, 6.244], [7.834, 1.968, 6.25], [5.887, 9.764, 7.584], [1.974, 1.994, 7.612], [5.874, 5.936, 7.635], [1.968, 5.84, 7.636], [5.875, 1.925, 7.66], [1.966, 9.814, 7.69], [5.858, 3.957, 8.961], [1.985, 7.78, 9.007], [5.888, 11.66, 9.0], [1.963, 0.094, 9.026], [5.887, 7.887, 9.076], [1.98, 3.894, 9.088], [3.937, 11.727, 10.408], [7.762, 3.902, 10.394], [0.063, 7.787, 10.438], [7.836, 11.732, 10.412], [3.893, 7.803, 10.47], [4.008, 4.005, 10.497], [4.645, 1.904, 11.698], [3.232, 9.801, 11.726], [0.613, 9.781, 11.779], [7.264, 1.926, 11.792], [7.581, 5.819, 11.899], [4.203, 5.96, 12.028], [1.85, 3.539, 12.74], [6.242, 8.111, 13.144], [1.896, 6.57, 13.486], [5.861, 4.072, 13.806], [0.557, 0.068, 14.027], [3.538, 1.298, 14.146], [3.833, 10.097, 14.365], [1.251, 8.886, 15.257], [3.07, 4.802, 15.618], [5.872, 1.015, 15.849], [0.414, 2.911, 15.814], [5.386, 6.663, 15.853], [3.115, 7.848, 17.397], [5.784, 3.873, 17.348], [0.777, 11.502, 17.434], [0.439, 6.049, 17.169], [3.136, 1.992, 17.402], [5.948, 9.681, 17.021], [0.468, 2.885, 18.952], [2.956, 4.913, 18.994], [3.21, 10.658, 18.922], [5.718, 0.768, 19.03], [5.759, 6.858, 19.083], [0.499, 8.81, 19.136], [0.485, 5.763, 20.737], [3.188, 1.819, 20.823], [5.795, 9.698, 20.744], [5.656, 3.877, 20.681], [0.512, 11.765, 20.791], [3.15, 7.767, 20.798], [5.65, 0.983, 22.532], [0.514, 2.89, 22.44], [0.518, 8.73, 22.421], [3.156, 10.779, 22.503], [3.013, 4.798, 22.467], [5.779, 6.748, 22.539], [5.658, 3.894, 24.087], [0.597, 11.677, 24.104], [3.308, 7.578, 24.165], [3.032, 1.971, 24.42], [5.854, 9.756, 24.196], [0.497, 5.898, 24.372]]}}], "notes_on_the_results": {"notes": ["the search could add or remove atoms at the chemical potentials given, as if from a reservoir, and the interface energy includes what that gained; had the two crystals been their only source, with pure elements left over, the same cells would give 0.75 J/m², or less if those elements reacted in turn"]}, "run_times": ["structure search with the learned potential PET-MAD (169 atoms): 619 s on 16 vCPUs (Intel Xeon).", "r²SCAN relaxation in our DFT code (169 atoms): 390 s on 16 vCPUs (Intel Xeon).", "r²SCAN single point in our DFT code (169 atoms): 286 s on 60 vCPUs (Intel Xeon)."]}